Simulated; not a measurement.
{"formula": "FeCoNi2", "space_group": "Cmmm", "property": "magnetic ground state among collinear orders", "method": {"name": "r²SCAN", "program": "dft", "known_error": "On metals of V to Ni other than oxides and halides in our tests, it told rightly whether a magnet has a net moment or is an antiferromagnet in 82 of 96, made strong magnets' net moments 14% too large on average, and gave moments to 13 of 22 that have no magnetic order. Its competing phases and elements may have used any of our builds. Put on one zero, their energies agreed within 0.13 meV per atom in nine of ten, but about one magnetic run in fifty ended in another state."}, "notes": ["The moments are spins alone, and a site's is that within a sphere whose radius is about 0.4 of its atom's shortest bond.", "Moments that are too large can reverse the polarisation's sign, as they do in iron.", "r²SCAN puts the magnetic metals Cr, Fe and Co too low in energy beside many of their compounds, so one that has been made can seem unstable, most of all where that element is among its competing phases.", "In our tests r²SCAN made most magnetic metals' net moments too large, a few by over half. A weak moment can be several times too large, and even a large one may not be real."], "caution": "Some of these results are doubtful; see the notes after them.", "structure": {"cell": {"a": 4.949, "b": 7.123, "c": 2.475}, "sites": [["Fe", "2a", 0, 0, 0], ["Co", "2b", 0.5, 0, 0], ["Ni", "4f", 0.25, 0.25, 0.5]], "relaxed_in": "r²SCAN", "starting_structure": "a calculated one from the Alexandria database"}, "values": {"magnetic_order": "ferromagnetic", "kind_of_order_is_decided_in_this_method": true, "net_moment_μB_per_formula_unit": 6.23, "magnetisation_T": 1.66, "site_moments_μB": {"Fe": 3.02, "Co": 2.01, "Ni": 0.79}, "spin_polarisation_at_fermi_level_percent": -60, "list_of_orders": [{"order": "parallel spins", "energy_meV_per_magnetic_atom": 0}, {"order": "spins opposed in none of the Co–Fe pairs at 2.48 Å, half of the Fe–Fe pairs at 2.48 Å and none of the Co–Fe pairs at 3.56 Å", "energy_meV_per_magnetic_atom": 107}, {"order": "spins opposed in none of the Co–Fe pairs at 2.48 Å, none of the Fe–Fe pairs at 2.48 Å and all of the Co–Fe pairs at 3.56 Å", "energy_meV_per_magnetic_atom": 130}, {"order": "spins opposed in all of the Co–Fe pairs at 2.48 Å, none of the Fe–Fe pairs at 2.48 Å and none of the Co–Fe pairs at 3.56 Å", "energy_meV_per_magnetic_atom": 194}, {"order": "Co opposed to Fe (spins opposed in all of the Co–Fe pairs at 2.48 Å, none of the Fe–Fe pairs at 2.48 Å and all of the Co–Fe pairs at 3.56 Å) (1.5 μB on Co)", "energy_meV_per_magnetic_atom": 219}]}, "ground_state": {"method": "r²SCAN", "program": "dft", "energy_above_hull_meV_per_atom": 46}, "notes_on_the_results": {"notes": ["By their coarse meshes of k-points, the list's energies can be several meV off.", "The polarisation is averaged over about 0.1 eV, and is negative since it favours the minority spin.", "Another structure of this formula, one from Alexandria in space group P4/mmm, lies 23 meV per atom below the crystal.", "This is the lowest state found from 14 collinear starts. The list's distances and energies, per Fe or Co or Ni atom, are from rougher runs with fewer k-points, on the structure relaxed from parallel spins. With the two compared states relaxed and with the full k-points, the best other state of short period (spins opposed in half of the Co–Fe pairs at 2.48 Å, none of Fe–Fe at 2.48 Å and half of Co–Fe at 3.56 Å) lies 124 meV per Fe or Co or Ni atom higher. An order that turns over less often, as with two layers up and two down, or unevenly, as with one spin in four, lies closer to parallel spins, at +107 meV per Fe or Co or Ni atom in the rougher runs, but isn't counted as the best other state. The list leaves out further states, from +135 up."]}}